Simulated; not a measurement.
{"formula": "K3YF6", "space_group": "P2_1/c", "property": "Bader charges", "method": {"name": "r²SCAN, with Bader's analysis of the density", "program": "our DFT code", "known_error": "In our tests on over 100 crystals, our DFT code's and VASP's mean charges of an element differed by 0.01 e in the median, and by about 0.3 e at most, in perchlorates, where our DFT code's match a calculation with all the electrons."}, "notes": ["A Bader charge is not an oxidation state: in a salt it's usually smaller, and in an alloy it also counts how the atoms share the space.", "Our own script averages the atoms' charges, and gives any maximum of the density on a bond between two like atoms of a non-metal or metalloid to those atoms.", "The remaining notes are on the crystal's structure and ground state.", "The gap of a halide in r²SCAN is typically 25 to 35% too narrow, by our tests."], "structure": {"cell": {"a": 6.291, "b": 6.57, "c": 10.805, "beta": 124.17}, "sites": [["K", "2a", 0, 0, 0], ["K", "4e", 0.2224, 0.0556, 0.7426], ["Y", "2d", 0.5, 0, 0.5], ["F", "4e", 0.1706, 0.1786, 0.4496], ["F", "4e", 0.2507, 0.7328, 0.4225], ["F", "4e", 0.3965, 0.0643, 0.2751]], "relaxed_in": "r²SCAN", "starting_structure": "a calculated one from the Materials Project"}, "values": {"mean_charges_e": {"K": 0.9, "Y": 2.36, "F": -0.84}, "mean_basin_volumes_Å3": {"K": 20.0, "Y": 12.3, "F": 18.5}}, "ground_state": {"method": "r²SCAN", "program": "our DFT code", "energy_above_hull_meV_per_atom": 22, "magnetic_order": "none"}, "run_times": {"this_property": ["Our DFT code, r²SCAN single point with Bader charges (20 atoms, 96 k-points): 14 s on 16 vCPUs (AMD EPYC)."]}}